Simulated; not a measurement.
{"formula": "Tl2CuSnBr5", "space_group": "Cmc2_1", "property": "electric field gradients and quadrupole couplings", "method": {"name": "r²SCAN+rVV10", "program": "dft", "known_error": "In our tests on 74 crystals, 83 quadrupole couplings of various elements lay typically 10% from the measured ones, and within 25% four times in five, though small ones can be far off."}, "notes": ["The gradients are for atoms at rest. Vzz is the tensor's principal value of largest size. A coupling is the size of eQVzz/h, for the isotope's tabulated quadrupole moment Q (Stone, IAEA, INDC(NDS)-0833, 2021). A site's number counts its element's sites in the structure's order.", "Spin–orbit coupling is left out, which can move the gradients at and beside Tl and Sn. In our tests it moved some heavy elements' by next to nothing, and Bi's in Bi₂Se₃ by over half.", "We haven't compared a gradient at Tl1 and Tl2 with measurement, so the known error doesn't cover it.", "The remaining notes are on the crystal's structure and ground state.", "r²SCAN binds monovalent Cu in halides too weakly against divalent Cu and the metal, by 0.3 to 0.5 eV for each Cu atom in our tests against measurement. So it makes the real CuCl, CuBr and CuI unstable, and halides with less Cu too stable.", "r²SCAN+rVV10 puts Cu's and Ag's filled d levels too high, so such a compound's gap is typically 1 to 2 eV too narrow, and can close."], "caution": "The crystal's structure or ground state is in some doubt; see the notes after the results.", "structure": {"cell": {"a": 4.252, "b": 18.825, "c": 13.513}, "sites": [["Tl", "4a", 0, 0.1048, 0], ["Tl", "4a", 0, 0.1266, 0.3504], ["Cu", "4a", 0, 0.4601, 0.2822], ["Sn", "4a", 0, 0.1837, 0.6492], ["Br", "4a", 0, 0.0097, 0.6981], ["Br", "4a", 0, 0.2861, 0.0031], ["Br", "4a", 0, 0.3263, 0.3075], ["Br", "4a", 0, 0.3287, 0.6753], ["Br", "4a", 0, 0.4853, 0.9462]], "relaxed_in": "r²SCAN+rVV10", "starting_structure": "a calculated one from the Alexandria database"}, "values": {"sites": {"Tl1": {"Vzz_1e21_V_per_m2": -7.03, "asymmetry": 0.78}, "Tl2": {"Vzz_1e21_V_per_m2": 0.91, "asymmetry": 0.55}, "Cu": {"Vzz_1e21_V_per_m2": 1.85, "asymmetry": 0.01, "Vzz_axis": "at 86° to its shortest bond (to Br)", "isotope": "63Cu", "quadrupole_coupling_size_MHz": 9.87, "highest_NQR_line_MHz": 4.93}, "Sn": {"Vzz_1e21_V_per_m2": -6.58, "asymmetry": 0.18}, "Br1": {"Vzz_1e21_V_per_m2": 12.9, "asymmetry": 0.6, "isotope": "79Br", "quadrupole_coupling_size_MHz": 96.2, "highest_NQR_line_MHz": 50.9}, "Br2": {"Vzz_1e21_V_per_m2": -14.3, "asymmetry": 0.13, "isotope": "79Br", "quadrupole_coupling_size_MHz": 106, "highest_NQR_line_MHz": 53.3}, "Br3": {"Vzz_1e21_V_per_m2": 1.74, "asymmetry": 0.29, "isotope": "79Br", "quadrupole_coupling_size_MHz": 13.0, "highest_NQR_line_MHz": 6.58}, "Br4": {"Vzz_1e21_V_per_m2": 18.3, "asymmetry": 0.22, "isotope": "79Br", "quadrupole_coupling_size_MHz": 137, "highest_NQR_line_MHz": 68.9}, "Br5": {"Vzz_1e21_V_per_m2": 6.56, "asymmetry": 0.6, "isotope": "79Br", "quadrupole_coupling_size_MHz": 48.9, "highest_NQR_line_MHz": 25.9}}}, "ground_state": {"method": "r²SCAN+rVV10", "program": "dft", "energy_above_hull_meV_per_atom": 29, "magnetic_order": "none"}, "notes_on_the_results": {"notes": ["Among the atoms of Cu, Vzz lies along 2 different directions.", "By Löwdin's projections, Cu's d orbitals hold 9.90 electrons, and dxy + dx²−y² − (dxz + dyz)/2 − dz² is 0.00, with z along the axis of Vzz. These counts move charge from anions to cations, so they compare only between sites with like neighbours, and to about 0.03 electron. A positive imbalance makes Vzz more positive, but uneven p orbitals, which aren't counted, often outweigh it.", "The remaining notes are on the crystal's structure and ground state.", "The crystal's relaxation moved far from the starting structure."]}, "run_times": {"this_property": ["r²SCAN+rVV10 single point with electric field gradients (18 atoms, 80 k-points): 34 s on 16 vCPUs (Intel Xeon).", "r²SCAN+rVV10 single point (18 atoms, 80 k-points): 61 s on 16 vCPUs (Intel Xeon).", "Together these used 25 vCPU-minutes."]}}